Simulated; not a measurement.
{"formula": "CePd2Si", "space_group": "Pnma", "property": "magnetic ground state among collinear orders", "method": {"name": "r²SCAN", "program": "dft", "known_error": "On compounds of Ce, Yb and the actinides in our tests, it told rightly whether a magnet has a net moment or is an antiferromagnet in 29 of 41, and gave moments to 30 of 43 that have no magnetic order."}, "notes": ["The moments are spins alone, and a site's is that within a sphere whose radius is about 0.4 of its atom's shortest bond.", "r²SCAN leaves the 4f electron of trivalent Ce at the Fermi level, which can make an insulator a metal. A partly filled 4f shell has several states in r²SCAN, and a calculation can end in one that is up to 0.1 eV per atom above the lowest.", "r²SCAN can give a metal moments that are too large, or that the real one lacks, and can choose the wrong order.", "The moment on Ce is the spin alone, without the orbital moment, which opposes the spin and is usually larger."], "caution": "Some of these results are doubtful; see the notes after them.", "values": {"magnetic_order": "antiferromagnetic", "kind_of_order_is_decided_in_this_method": false, "net_moment_μB_per_formula_unit": 0.0, "site_moments_μB": {"Ce": [0.92, -0.92]}, "list_of_orders": [{"order": "the ground state's order (spins opposed in half of the Ce–Ce pairs at 3.87 Å, all at 4.00 Å and half at 5.53 Å)", "energy_meV_per_magnetic_atom": -1.2}, {"order": "parallel spins", "energy_meV_per_magnetic_atom": 0}, {"order": "spins opposed in half of the Ce–Ce pairs at 3.87 Å, half at 4.00 Å and none at 5.53 Å", "energy_meV_per_magnetic_atom": 0.5}, {"order": "spins opposed in half of the Ce–Ce pairs at 3.87 Å, none at 4.00 Å and half at 5.53 Å", "energy_meV_per_magnetic_atom": 0.6}, {"order": "spins opposed in all of the Ce–Ce pairs at 3.87 Å, none at 4.00 Å and all at 5.53 Å", "energy_meV_per_magnetic_atom": 0.9}]}, "measured": ["Measured: saturation moment per atom 0.275 μB (Fe3C type)."], "structure": {"cell": {"a": 7.673, "b": 6.84, "c": 5.704}, "sites": [["Ce", "4c", 0.0358, 0.25, 0.1506], ["Pd", "8d", 0.1718, 0.0511, 0.593], ["Si", "4c", 0.3736, 0.25, 0.8461]], "relaxed_in": "r²SCAN", "starting_structure": "a calculated one from the Materials Project"}, "ground_state": {"method": "r²SCAN", "program": "dft", "energy_above_hull_meV_per_atom": 0}, "notes_on_the_results": {"notes": ["By their coarse meshes of k-points, the list's energies can be several meV off.", "The magnetic order is undecided, since the lowest states are too close to rank with confidence. One of them has a net moment of 1.0 μB per formula unit, and the values are for another. Spins are opposed in half of the Ce–Ce pairs at 3.87 Å and in all at 4.00 Å. The spins form (210) layers 1.2 to 2.2 Å apart, two up and two down.", "This is the lowest state found from 15 collinear starts. The list's distances and energies, per Ce, are from rougher runs with fewer k-points, on the structure relaxed from parallel spins. With the two compared states relaxed and with the full k-points, this state lies 1.0 meV per Ce below parallel spins. The list leaves out further states, from +0.8 up."]}}